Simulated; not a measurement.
{"formula": "Ca3Ni2Sn4", "space_group": "C2/m", "property": "plasma frequency and Fermi velocity", "method": {"name": "r²SCAN", "program": "The DFT code and BoltzTraP2 26.3.1", "known_error": "In our tests on 28 metals, its plasma frequencies missed the measured ones by 13% in the median and were mostly too high, most of all in the magnets Fe and FeSn, at 1.7 and 2.6 times the measured."}, "notes": ["BoltzTraP2 interpolated the bands from 757 irreducible k-points. The sums over the Fermi surface are at 300 K, without spin–orbit coupling. The plasma frequency is Drude's, unscreened. All electrons are taken to have one mean free path λ, which isn't calculated. Correlations that make electrons heavier are left out."], "structure": {"cell": {"a": 11.208, "b": 4.57, "c": 8.668, "beta": 105.23}, "sites": [["Ca", "2a", 0, 0, 0], ["Ca", "4i", 0.3832, 0, 0.3113], ["Ni", "4i", 0.313, 0, 0.6347], ["Sn", "4i", 0.1078, 0, 0.4091], ["Sn", "4i", 0.2882, 0, 0.9147]], "relaxed_in": "r²SCAN", "starting_structure": "a calculated one from the Alexandria database"}, "values": {"plasma_frequency_eV": 3.26, "rms_fermi_velocity_1e5_m_per_s": 4.44, "resistivity_times_mean_free_path_1e-16_ohm_m2": 22.8, "lowest_plasma_frequency_eV": 1.94, "highest_plasma_frequency_eV": 3.95, "resistivity_times_mean_free_path_along_best_axis_1e-16_ohm_m2": 14.6, "resistivity_times_mean_free_path_along_worst_axis_1e-16_ohm_m2": 54.6}, "ground_state": {"method": "r²SCAN", "program": "dft", "energy_above_hull_meV_per_atom": 20, "magnetic_order": "none"}, "notes_on_the_results": {"notes": ["The plasma frequency is 3.95 eV along b, 3.52 at 8° from [10−1] and 1.94 at 23° from [101], with a root mean square of 3.26. On their own k-mesh, these sums have 0.49 states per eV and atom at the Fermi level.", "The resistivity times λ is 14.6 × 10⁻¹⁶ Ω m² along b, 22.3 at 7° from [10−1] and 54.6 at 22° from [101], with a harmonic mean of 22.8."]}, "run_times": {"this_property": ["r²SCAN single point with band energies, 5 runs (9 atoms, 240 k-points): from 11 s (bands at 113 k-points) to 30 s (bands at 757 k-points) on 16 vCPUs, summing to 96 s.", "BoltzTraP2, band interpolation and Boltzmann transport, 3 runs (9 atoms, 6 bands): from 5 s (113 irreducible k-points) to 5 s (757 irreducible k-points) on 4 vCPUs (AMD EPYC), summing to 15 s.", "Together these used 27 vCPU-minutes."]}}